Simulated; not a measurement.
{"formula": "Cd2SiO4", "space_group": "Fddd", "property": "effective masses", "method": {"name": "r²SCAN without spin–orbit coupling or phonons, as the bare bands' conductivity masses, averaged over each edge's carriers at 300 K", "program": "The DFT code and BoltzTraP2 26.3.1", "known_error": "We have no test on bands as narrow as its holes', whose masses depend strongly on the functional, and whose real carriers often hop as small polarons, while in our tests the electrons' masses of 12 semiconductors were 8% off HSE06's."}, "notes": ["A carrier's mass is the harmonic mean over directions.", "The distance to the next band is the least at one k-point, among the states within 0.1 eV of the edge.", "Coordinates of k are in the reciprocal axes of the conventional cell.", "The remaining notes are on the crystal's structure and ground state.", "The gap of an oxide of Zn, Cd, In or tetravalent Sn in r²SCAN is often half the real one."], "caution": "Some of these results are doubtful; see the notes after them.", "values": {"electron_mass_mₑ": 0.32, "electron_masses_by_direction_mₑ": {"along c": 0.29, "along a": 0.34, "along b": 0.35}, "electron_density_of_states_mass_mₑ": 0.32, "effective_density_of_conduction_states_at_300_K_per_cm3": 4.5e+18, "conduction_bottom_at": "Γ", "distance_to_the_next_conduction_band_eV": 3.57, "hole_mass_mₑ": 3.5, "hole_masses_by_direction_mₑ": {"along a": 2.9, "along c": 3.6, "along b": 4.2}, "hole_density_of_states_mass_mₑ": 4.7, "effective_density_of_valence_states_at_300_K_per_cm3": 2.5e+20, "valence_top_at": "near k = (0, 0, 0.67)", "distance_to_the_next_valence_band_eV": 0.0}, "structure": {"origin_choice": 2, "cell": {"a": 6.013, "b": 9.815, "c": 11.871}, "sites": [["Cd", "16f", 0.125, 0.4407, 0.125], ["Si", "8a", 0.125, 0.125, 0.125], ["O", "32h", 0.0306, 0.2709, 0.4488]], "relaxed_in": "r²SCAN", "starting_structure": "a calculated one from the Materials Project"}, "ground_state": {"method": "r²SCAN", "program": "dft", "energy_above_hull_meV_per_atom": 0, "magnetic_order": "none"}, "notes_on_the_results": {"notes": ["A check of the slopes at some points suggests that the interpolation makes the holes about 8% too heavy."]}, "run_times": {"this_property": ["r²SCAN single point with band energies, 2 runs (14 atoms, 63 k-points): 13 s (bands at 51 k-points) and 16 s (bands at 64 k-points) on 4 vCPUs (AMD EPYC).", "r²SCAN single point with band energies, 4 runs (14 atoms, 63 k-points): from 9 s (bands at 112 k-points) to 15 s (bands at 320 k-points) on 16 vCPUs (AMD EPYC), summing to 45 s.", "BoltzTraP2, band interpolation and Boltzmann transport (14 atoms, 5 bands, 473 irreducible k-points): 36 s on 4 vCPUs (AMD EPYC).", "Together these used 16 vCPU-minutes."]}}